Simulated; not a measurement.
{"formula": "CaPt2In3", "space_group": "Pn-3m", "property": "optical response and colour of a metal", "method": {"name": "r²SCAN", "program": "dft", "known_error": "In our tests on 21 metals, its reflectance near 633 nm missed the measured one by 4 percentage points in the median, but by 19 to 28 in copper, TiN and AuAl₂, and in an earlier test by 38 in VN."}, "notes": ["The spectrum is that of independent particles, without local fields or spin–orbit coupling. The free electrons' damping isn't calculated, but taken as 0.1 eV. The transitions between bands are smeared by 0.1 eV, and their lifetimes, which would smooth peaks and dips, are left out.", "A reflectance is a flat surface's at normal incidence, and the colour is that of its mirror reflection in daylight. They and ε are means over polarisations. The film is free-standing and has that mean ε, and the sunlight is AM1.5G. The sphere is far smaller than the wavelength, and a value for a range is a mean over photon energy. The dip is the lowest clear local minimum from 390 to 750 nm, and its place is only rough.", "The lowest plasmon is taken as the first energy at which ε₁ rises through zero with an ε₂ under 2, or under 5 if that zero is sharp. The strongest peak of energy loss can lie far higher. Over 8 eV ε₁ often grazes zero, so the plasmon can be many eV wide, and another zero could have counted. Its energy hasn't been tested against measurement."], "values": {"unscreened_plasma_energy_of_free_electrons_eV": 4.23, "lowest_plasmon_eV": 12.06, "interband_onset_eV": null, "reflectance_percent": {"450 nm": 49, "550 nm": 68, "633 nm": 72, "650 nm": 73}, "permittivity_at_633_nm": {"ε1": -13, "ε2": 11}, "dip_in_reflectance": {"wavelength_nm": 480, "reflectance_percent": 44}, "interband_ε2": {"0.5 eV": 116, "0.75 eV": 83, "1 eV": 48, "1.25 eV": 33, "1.5 eV": 20, "2 eV": 11, "3 eV": 9.4, "5 eV": 4.3}, "plasmonic_quality_−ε1/ε2_at_633_nm": 1.1, "colour_CIELAB": {"L*": 85, "a*": 0, "b*": 18, "C*": 18}, "sunlight_absorbed_by_an_opaque_piece_percent": 29, "daylight_through_a_10_nm_film_percent": 41, "absorption_of_a_small_sphere_in_water_um2_per_um3": {"400 to 700 nm": 26, "700 to 1350 nm": 3.3}, "mean_interband_ε2_from_800_to_2500_nm": 55}, "structure": {"origin_choice": 2, "cell": {"a": 6.53}, "sites": [["Ca", "2a", 0.25, 0.25, 0.25], ["Pt", "4b", 0, 0, 0], ["In", "6d", 0.25, 0.75, 0.75]], "relaxed_in": "r²SCAN", "starting_structure": "a calculated one from the Alexandria database"}, "ground_state": {"method": "r²SCAN", "program": "dft", "energy_above_hull_meV_per_atom": 77, "magnetic_order": "none"}, "notes_on_the_results": {"notes": ["The mean ε₁ first rises through zero at 7.06 eV, but with an ε₂ of 3.1 that is too damped to count as a plasmon. With such a loss a zero counts only if its width is under a fifth of its energy, and this one's width is 5.96 eV. The lowest zero that is sharp, or has little loss, is the plasmon at 12.06 eV.", "Up to 8 eV, the mean ε₂ of the transitions between bands has a local peak of 9.8 at 3.2 eV. It is already over 1 at 0.3 eV, the lowest energy that is looked at, so no onset is given. A clear window, in which it stays under 1 just above the plasmon, is looked for only where the plasmon lies under 5 eV.", "Between 0.5 and 5 eV, a small sphere of it in water absorbs with its most prominent peak at 4.88 eV, where its cross-section for each volume is 95 μm² per μm³ and ε is −1.4 + 4.5i. The sphere's plasmon needs ε₁ near −3.5 and a small ε₂."]}, "run_times": {"this_property": ["r²SCAN single point with independent-particle optics (12 atoms, 256 k-points, 194 bands, k·p interpolation between the k-points): 85 s on 4 vCPUs (Intel Xeon)."]}}